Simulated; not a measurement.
{"reaction": "GaHF2 → GaF2 + H", "what": "Loss of H from difluorohydridogallium as a radical, in the gas", "about": "Each species is calculated as one uncharged molecule in vacuum, in its lowest form found, whatever its form in a real solid, liquid or vapour. Molecules are chosen to fill series, and some have never been made.", "series": ["Loss of H from MHF2 as a radical, in the gas", "Loss of X from GaF2X as a radical, in the gas", "Loss of H from GaHZ2 as a radical, in the gas", "Loss of H from GaHₙF₃₋ₙ as a radical, in the gas"], "method": {"program": "The DFT code, in Gaussian basis sets, with all electrons and scalar relativity (X2C).", "structures": "Shapes, conformers and spins were searched with the learned potential OrbMol-v2. The lowest few of each spin were then relaxed in PBE0-D3(BJ), which also gave the harmonic vibrations. That used x2c-TZVPPall on C and H, and the energies' basis on other atoms.", "energies": "Single points on those structures, each with a search for lower electronic states, in x2c-TZVPPall (quadruple zeta from K on) with added diffuse functions, and with no counterpoise correction. Open shells are unrestricted, and so is a singlet where that lowers it. Each species has the spin that is lowest in ωB97M-V, which is the main method. ωB97M(2) is a double hybrid.", "CCSD(T)": "On restricted Hartree–Fock orbitals, in x2c-TZVPPall, plus MP2's change on going to x2c-QZVPPall with added diffuse functions. Hf to Hg instead have cc-pwCVTZ-PP and cc-pwCVQZ-PP, with core potentials. The valence is correlated, with any shells just under it, and the rest is frozen. It isn't extrapolated to a complete basis.", "thermal_terms": "An ideal gas at 1 bar, of rigid rotors with PBE0-D3(BJ)'s unscaled harmonic vibrations. The entropy of modes under about 100 cm⁻¹ is damped by Grimme's formula. Only one conformer counts, so entropies and free energies of floppy molecules are rough. All the methods share these terms, and the spin–orbit shift.", "charges_and_bond_orders": "Intrinsic charges and spin populations come from the DFT code's own form of intrinsic atomic orbitals, and bond orders are Wiberg–Mayer indices in similar orbitals.", "spin_orbit_coupling": "Only degenerate radicals' first-order lowering is counted, from their PBE0 orbitals, or for a free atom from the DFT code's built-in PBE atom."}, "check_against_measurements": "This reaction counts as unchecked, as the check had too few cases like it. On 36 measured main-group bond enthalpies (nearly all to H, halogens or alkyls, and none of them to Ga or In), ωB97M-V is off by a mean of 10 kJ/mol (3.1%), and passes the marks that were set beforehand.", "check_of_the_search": "Of 139 random reactions that were searched again, with 2.5 times the effort and other random starts, 0 of 263 species and 2 of 32 saddles came out over 4 kJ/mol lower. The largest fall in a barrier was 41 kJ/mol (13%). The reaction enthalpies moved by a mean of 0.1 kJ/mol (0.04%). That leaves out 1 whose repeat hadn't ended.", "products_less_reactants": {"enthalpy_at_298_K_kJ_per_mol": {"ωB97M-V": 334.8, "PBE0-D3(BJ)": 321.7, "r²SCAN-D4": 324.5, "ωB97M(2)": 334.6, "CCSD(T)": 342.6}, "agreement": "The 5 values agree on its sign. They span 21 kJ/mol, or 6% of ωB97M-V's.", "its_parts_kJ_per_mol": {"ωB97M-V electronic energy": 349.1, "spin–orbit shift": 0.0, "PBE0-D3(BJ) zero-point energy": -19.7, "heating to 298 K": 5.3}, "PBE0-D3(BJ)_entropy_at_298_K_J_per_mol_K": 116, "ωB97M-V_Gibbs_energy_at_1_bar_kJ_per_mol": {"298 K": 300, "500 K": 276, "700 K": 252}, "D3(BJ)_dispersion's_part_of_PBE0's_value_kJ_per_mol": 0.8}, "the_broken_bond_in_PBE0-D3(BJ)": {"ligand": "H", "distances_Å": {"Ga–H": 1.519}, "bond_order": 0.91, "relaxed_force_constant_N_per_m": 262, "ligand's_intrinsic_charge_e": -0.15, "ligand's_Bader_charge_e": -0.28, "electronic_energy_to_part_the_unrelaxed_fragments_kJ_per_mol": 337, "their_relaxation_afterwards_kJ_per_mol": {"the rest": -2, "the ligand": 0}}, "ceilings_on_the_rate": {"method": "A rough ceiling, as no path was searched: the equilibrium constant, times the rate at which the two products would rejoin if every collision of hard spheres 5 Å across did so, and at most kT/h. A barrier to rejoining, a change of spin or the need to line up makes the real rate lower, perhaps by powers of ten. It's the forward rate alone, in the high-pressure limit, so a small molecule at a reactor's pressure can be far slower, and a surface far faster. The rates aren't checked against measurements, and an error of 10 kJ/mol changes one 8-fold at 300 °C. The methods share their entropies, whose error can be tenfold too, and isn't in the spread.", "200 °C": {"log10_of_the_rate_per_s": {"ωB97M-V": -20.3, "PBE0-D3(BJ)": -18.8, "r²SCAN-D4": -19.1, "ωB97M(2)": -20.3, "CCSD(T)": -21.1}, "spread_across_methods_in_powers_of_ten": 2.3, "in_ωB97M-V": {"set_by": "the products' parting", "ΔH_kJ_per_mol": 336, "log10_of_the_prefactor_of_exp(−ΔH/RT)_per_s": 16.9}}, "300 °C": {"log10_of_the_rate_per_s": {"ωB97M-V": -13.8, "PBE0-D3(BJ)": -12.6, "r²SCAN-D4": -12.9, "ωB97M(2)": -13.8, "CCSD(T)": -14.5}, "spread_across_methods_in_powers_of_ten": 1.9, "in_ωB97M-V": {"set_by": "the products' parting", "ΔH_kJ_per_mol": 337, "log10_of_the_prefactor_of_exp(−ΔH/RT)_per_s": 16.9}}, "400 °C": {"log10_of_the_rate_per_s": {"ωB97M-V": -9.3, "PBE0-D3(BJ)": -8.3, "r²SCAN-D4": -8.5, "ωB97M(2)": -9.3, "CCSD(T)": -9.9}, "spread_across_methods_in_powers_of_ten": 1.6, "in_ωB97M-V": {"set_by": "the products' parting", "ΔH_kJ_per_mol": 338, "log10_of_the_prefactor_of_exp(−ΔH/RT)_per_s": 16.9}}}, "species": [{"species": "GaHF2", "name": "difluorohydridogallium", "formula": "HF2Ga", "spin": "singlet", "starts_relaxed": {"by the learned potential": 16, "by DFT, until clearly higher": 3}, "in_PBE0-D3(BJ)": {"bonds_to_the_centre": [{"ligand": "H", "count": 1, "distances_Å": {"Ga–H": 1.519}, "bond_order": 0.91, "relaxed_force_constant_N_per_m": 262, "ligand's_intrinsic_charge_e": -0.15}, {"ligand": "F", "count": 2, "distances_Å": {"Ga–F": 1.732}, "bond_order": 0.72, "relaxed_force_constant_N_per_m": 433, "ligand's_intrinsic_charge_e": -0.56}], "angles_degrees": {"F–Ga–F": [111], "F–Ga–H": [124]}, "centre's_charge_e": {"intrinsic": 1.27, "Bader": 1.73}, "dipole_moment_D": 2.66, "highest_filled_level_eV": -10.45, "orbital_gap_eV": 9.02, "zero_point_energy_kJ_per_mol": 28.6, "entropy_at_298_K_J_per_mol_K": 278, "strongest_harmonic_infrared_bands_[cm⁻¹,km/mol]": [[478, 67], [567, 99], [696, 54], [716, 81], [2120, 36]], "atoms_Å": "Ga 0.000 0.000 0.000; H 0.403 -0.926 -1.135; F -0.054 1.727 -0.121; F -0.463 -0.537 1.580"}}, {"species": "GaF2", "name": "gallium difluoride", "formula": "F2Ga", "spin": "doublet", "⟨S²⟩_in_ωB97M-V": 0.753, "starts_relaxed": {"by the learned potential": 8, "by DFT, until clearly higher": 3}, "in_PBE0-D3(BJ)": {"bonds_to_the_centre": [{"ligand": "F", "count": 2, "distances_Å": {"Ga–F": 1.749}, "bond_order": 0.77, "relaxed_force_constant_N_per_m": 382, "ligand's_intrinsic_charge_e": -0.54}], "angles_degrees": {"F–Ga–F": [117]}, "centre's_charge_e": {"intrinsic": 1.08, "Bader": 1.41}, "centre's_intrinsic_spin_population": 0.78, "dipole_moment_D": 2.44, "highest_filled_level_eV": -7.85, "orbital_gap_eV": 3.43, "zero_point_energy_kJ_per_mol": 8.9, "entropy_at_298_K_J_per_mol_K": 279, "strongest_harmonic_infrared_bands_[cm⁻¹,km/mol]": [[177, 22], [640, 46], [678, 124]], "atoms_Å": "Ga 0.000 0.000 0.000; F 1.318 -1.148 -0.064; F -0.384 0.686 1.563"}}, {"species": "H", "name": "hydrogen atom", "formula": "H", "smiles": "[H]", "spin": "doublet", "⟨S²⟩_in_ωB97M-V": 0.75}], "run_times": ["search over shapes, conformers and spins, with the learned potential OrbMol-v2, 2 runs (3 to 4 atoms): 12 to 14 s each on 4 vCPUs (AMD EPYC).", "PBE0-D3(BJ) relaxations and vibrations, in the DFT code, 3 runs (1 to 4 atoms): 4 to 76 s each on 4 vCPUs (AMD EPYC, Intel Xeon).", "single points in four functionals, with PBE0's charges and bond orders, in the DFT code, 3 runs (1 to 4 atoms): 7 to 28 s each on 4 vCPUs (AMD EPYC, Intel Xeon).", "CCSD(T) in a triple-zeta basis, and MP2 in a quadruple-zeta one, in the DFT code, 3 runs (1 to 4 atoms): 2 to 12 s each on 4 vCPUs (AMD EPYC).", "PBE0-D3(BJ) single points of the two unrelaxed fragments, in the DFT code (3 atoms): 7 s on 4 vCPUs (AMD EPYC)."]}